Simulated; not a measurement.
{"formula": "DyPS4", "space_group": "I4_1/acd", "property": "point defect", "of": {"defect": "Cl on S's site", "site": ["S", "32g", 0.0878, 0.1134, 0.0033]}, "method": {"name": "r²SCAN supercell at one k-point, searched from several starting structures in PBEsol, corrected for its size, and set against HSE06's band edges", "program": "VASP 6.6.1, with our DFT code for the band edges and the permittivity, and pydefect 0.10.1 for the correction"}, "notes": ["Charges from +1 to −1 were calculated, in a supercell of 48 atoms whose images lie 10.7 Å apart. There, at one mean-value k-point, away from Γ, VASP relaxed twelve defect structures with PBEsol, and then, with r²SCAN, the best at each charge that the defect held. A relaxation stops, often at its first step in the second functional, once it is predicted to gain under 4 meV more in the first or 8 meV in the second, and that gain is counted. One that runs out of steps may have up to 50 meV left. The size correction (after Kumagai and Oba) uses a static permittivity of 10.3 to 11.7 by axis. Of two sites it is on the one that is lowest at a charge of +1, by 0.12 eV in PBEsol. Its other charges were started only there, and on another site its levels may differ.", "Aligned by the mean electrostatic potential, HSE06's valence-band top lies 0.41 eV below r²SCAN's, and its conduction-band bottom 0.22 eV above r²SCAN's, whose gap is 2.58 eV with the supercell's settings. The 4f electrons of Dy are held in the core, so any band edge, level or trapping that they would bring is left out. Unless it is said below, a deep level stays put while those edges move, so its depth changes by that edge's shift.", "The competing phases have Dy only as trivalent, so a real phase with another valence could raise the defect's least cost.", "The remaining notes are on the crystal's structure and ground state.", "Dy is calculated as trivalent, with its 4f electrons held in the core, so their moment and levels are left out. Its PAW file is pslibrary's, regenerated with an added f projector that was set by agreement with VASP.", "The gap in r²SCAN is usually too narrow, but the 4f levels that are left out, above all Pr's and Tb's, can really lie inside a wide gap, and make the real one narrower still."], "caution": "Some of these results are doubtful; see the notes after them.", "values": {"host_band_gap_eV": 3.21, "stable_charges": [1, -1], "further_charges_may_be_stable": true, "transition_levels": [{"charges": "+1/-1", "above_valence_band_eV": 1.82, "below_conduction_band_eV": 1.39}], "formation_energy_with_fermi_level_at_valence_band_top_eV": {"+1": -0.44, "0": 1.4, "-1": 3.21}, "formation_energy_with_fermi_level_in_mid_gap_eV": 1.16, "growth_for_these_energies": {"favours_the_defect": "most", "chemical_potentials_from_elements_at_0_K_eV": {"Cl": -1.51, "S": -0.32}, "in_equilibrium_with": ["solid DyCl₃ from the Materials Project", "solid PS (structure by analogy)"]}, "capture_of_a_carrier": {"charge_before": -1, "captures": "hole", "zero_phonon_line_eV": 1.81, "relaxation_energy_eV": 0.75, "mean_phonon_energy_meV": 29, "huang_rhys_factor": 26.2, "classical_barrier_to_nonradiative_capture_eV": 0.37, "emission_peak_if_radiative_eV": 1.06, "emission_width_at_300_K_eV": 0.49}}, "structure": {"origin_choice": 2, "cell": {"a": 10.723, "c": 19.05}, "sites": [["Dy", "8a", 0, 0.25, 0.375], ["Dy", "8b", 0, 0.25, 0.125], ["P", "16e", 0.0376, 0, 0.25], ["S", "32g", 0.0661, 0.0042, 0.8394], ["S", "32g", 0.0878, 0.1134, 0.0033]], "relaxed_in": "r²SCAN", "starting_structure": "a measured one from the Crystallography Open Database"}, "ground_state": {"method": "r²SCAN", "program": "our DFT code", "energy_above_hull_meV_per_atom": 0, "magnetic_order_without_4f_moments": "none"}, "notes_on_the_results": {"notes": ["The level (+1/−1) takes more than one electron at once, but there the charge 0 lies 0.02 eV higher, so near that a negative U isn't shown.", "At a charge of +1, it has 1 P at 2.11 Å and 1 Dy at 3.08 Å, where S had 1 P at 2.04 Å and 1 Dy at 2.90 Å, and lies 0.4 Å off the site. At a charge of −1, it has 2 Dy at 2.67 to 2.71 Å, 1 P at 2.79 Å and 2 S at 2.96 to 3.17 Å, where S had 1 P at 2.04 Å, 1 Dy at 2.90 Å and 1 S at 3.08 Å, and lies 0.8 Å off the site, and one P atom has moved 0.8 Å off its site.", "At a charge of −1 the defect can capture a hole from the valence-band top, which frees 1.81 eV. The atoms then move, by 4.5 amu^½ Å in mass-weighted distance, and give 0.75 eV to phonons, so the emission peaks at 1.06 eV. Of that relaxation, 0.16 eV is the correction for the cell's size, mostly for the ions' polarisation beyond it. The motion and its forces are only those within the cell. By the forces that set off that motion, the phonons' mean energy is 29 meV, and so the Huang–Rhys factor is 26. That makes the band 0.35 eV wide at half its height in the cold, and 0.49 eV at 300 K. The two states' parabolas cross 0.37 eV up, which is the classical barrier to capture without light. Any error in HSE06's gap passes into these energies. This capture is at the level (0/−1), 1.81 eV above the valence-band top and 1.40 eV below the conduction-band bottom. That isn't among the levels above, since the state at a charge of 0 misses being stable by 0.02 eV where it comes nearest. In that state, with one unpaired electron and 57% of the atoms' spin on one P and one S, it has 1 P at 2.72 Å, 2 Dy at 2.74 to 2.78 Å and 2 S at 2.99 to 3.23 Å, where S had 1 P at 2.04 Å, 1 Dy at 2.90 Å and 1 S at 3.08 Å, and lies 0.6 Å off the site. Stiff modes rule the phonons' mean energy, so the Huang–Rhys factor is a lower bound. The hole is taken from its band's edge, though by this method it first traps itself in this crystal, by 0.19 eV, which would lower the zero-phonon line by as much. In our tests in GaN, this method's emission peaks were 0.15 to 0.9 eV too low.", "Cl₂ is taken as no richer than at 1000 K and 1 bar, and all else is at 0 K. With the Fermi level less than 0.44 eV above the valence-band top its energy is below zero, so it would form until it had pushed the Fermi level back.", "Only the nearest neighbours are listed, so longer bonds may be left out. HSE06 often makes so wide a gap too narrow, by a few tenths of an eV or, in the widest, by over 2 eV, so levels may lie further from one edge or both than is given, and one just inside the true gap may be missed. The edges' error also passes into the formation energies of charged states, and of those with a shallow or localised carrier."], "on_the_method": {"known_error": "Twenty donors' levels were 0.15 eV from measured ones on average, but the seven deeper than 0.1 eV were 0.4 off and the worst 1.4; formation energies were 0.5 eV off for Schottky and Frenkel pairs, nearly all in halides, and a like calculation of neutral oxygen vacancies was 0.8 eV off."}}, "run_times": {"this_property": ["Our DFT code, r²SCAN single point (48 atoms, 16 k-points): 21 s on 4 vCPUs (Intel Xeon).", "Our DFT code, HSE06 single point with band energies (48 atoms, 2×2×2 k-mesh, bands at 2 k-points): 3.8 min on 32 vCPUs (AMD EPYC).", "Our DFT code, r²SCAN single point with band energies (48 atoms, 16 k-points, bands at 4 k-points): 16 s on 16 vCPUs (AMD EPYC).", "Our DFT code, r²SCAN DFPT Γ-point phonons, permittivity and Born charges with their ground state (48 atoms, 16 k-points, 16-point k-mesh for the field's response in a reduced basis): 17 min on 32 vCPUs (AMD EPYC).", "pydefect, finite-size charge corrections, 11 runs: 2 to 3 s each on 4 vCPUs, summing to 24 s.", "Its runs, timed or not, include those on the perfect crystal, and any on an element, but not those behind its hull of competing phases."]}}